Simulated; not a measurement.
{"formula": "ZrFePd6", "space_group": "P4/mmm", "property": "orbital make-up of the electronic states", "method": {"name": "r²SCAN, with Löwdin's projections of the states", "program": "our DFT code", "known_error": "In our tests on 61 crystals, our DFT code and VASP agreed within 0.05 eV on a centre and 1 point on a share nine times in ten, but another choice of orbitals often changes a share by 10 to 60% of itself, and typically moves a centre by 0.1 eV, or by 0.3 for an early metal's d and 0.7 for a metal's p."}, "notes": ["Our DFT code projects the states on free atoms' orbitals, made orthogonal by Löwdin's method, and our own script averages over energy, so counts and shares are approximate.", "A shell's centre is the mean energy of the middle 80% of its filled states, over all its element's atoms, and its marks are the means around their 10% and 90% points. Its count includes its share of the bonds, so a formally empty shell has one too.", "Energies are from the Fermi level, and states are counted down to −12 eV, or −17 for Zr 4d. A shell may have gaps between its marks, so its centre is a mean and needn't be a level. Weight in a distant band can pull a mark far out, and the centre too.", "Densities of states are of both spins, and are converged to about 5%, except beside narrow peaks and in dips. Those at the Fermi level are averaged over about 0.1 eV, so beside a steep edge they take in its tail.", "The rest of the states lies in shells that aren't named, such as most elements' outer s, or in no orbital, as between the atoms. Most metals' empty p shells aren't projected on, so their neighbours' counts and shares take in part of that weight.", "The remaining notes are on the crystal's structure and ground state.", "r²SCAN can give a metal moments that are too large, or that the real one lacks, and can choose the wrong order."], "values": {"filled_shells": {"Zr 4d": {"electrons_per_atom": 2.8, "centre_eV": -3.09, "lower_mark_eV": -5.1, "upper_mark_eV": -0.6}, "Fe 3d": {"electrons_per_atom": 6.3, "centre_eV": -4.27, "lower_mark_eV": -5.5, "upper_mark_eV": -1.4}, "Pd 4d": {"electrons_per_atom": 9.3, "centre_eV": -2.98, "lower_mark_eV": -4.9, "upper_mark_eV": -1.0}}, "states_at_the_fermi_level_per_eV_per_atom": 0.3, "mean_states_per_eV_per_atom_in_ranges_from_the_fermi_level": {"−1.5 to 0 eV": 0.98, "−0.3 to 0 eV": 0.53, "0 to 0.3 eV": 0.25, "0 to 1.5 eV": 0.53}, "shares_at_the_fermi_level_percent": {"Pd 4d": 51, "Zr 4d": 13, "Fe 3d": 11, "the rest": 25}, "states_at_the_fermi_level_per_eV_per_atom_of_its_element": {"Zr 4d": 0.31, "Fe 3d": 0.27, "Pd 4d": 0.2}}, "structure": {"cell": {"a": 3.943, "c": 7.833}, "sites": [["Zr", "1a", 0, 0, 0], ["Fe", "1b", 0, 0, 0.5], ["Pd", "1c", 0.5, 0.5, 0], ["Pd", "1d", 0.5, 0.5, 0.5], ["Pd", "4i", 0, 0.5, 0.2575]], "relaxed_in": "r²SCAN", "starting_structure": "a calculated one from the Alexandria database"}, "ground_state": {"method": "r²SCAN", "program": "our DFT code", "energy_above_hull_meV_per_atom": 0, "magnetic_order": "ferromagnetic"}, "notes_on_the_results": {"notes": ["Within 1.5 eV of the Fermi level the density of states, per eV and atom and averaged over about 0.1 eV, is highest (1.47) at the lower end of that range. Within 1.5 eV of the Fermi level it is lowest (0.24) at +0.15 eV."]}, "run_times": {"this_property": ["Our DFT code, r²SCAN single point with density of states (8 atoms, 405 k-points, 2,601-point k-mesh for the density of states, spin-polarised): 30 s on 16 vCPUs (AMD EPYC)."]}}